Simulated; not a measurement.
{"formula": "PbPdSi(P2O7)2", "space_group": "P2_1/m", "property": "infrared spectrum", "method": {"name": "r²SCAN, from the harmonic vibrations at Γ and the Born charges", "program": "dft", "known_error": "In our tests of r²SCAN on 200 measured infrared and Raman lines of 41 crystals, half of the frequencies were within 1.6% and nine in ten within 7%, soft ones worst, but no intensity was compared with a measurement."}, "notes": ["By symmetry, the optical modes are 31Ag + 29Bg, seen in Raman spectra alone; and 31Au + 32Bu, seen in infrared spectra alone.", "Only a few kinds of bond are examined in naming a mode's motion, so it may also stretch others.", "The lines are at their harmonic, transverse frequencies. Stability away from Γ wasn't calculated. Intensities are areas, averaged over directions and for a mole of the formula as it's written. A relative one has the largest as 100, and is null where symmetry forbids the line. Brackets give the direction of the field that is absorbed. Only the main shares of the kinetic energy are given.", "The values leave out spin–orbit coupling.", "The remaining notes are on the crystal's structure and ground state.", "In our tests on compounds of Rh, Ir, Pd, Pt or Au with oxygen or a halogen, the gap in r²SCAN was typically 30 to 50% narrower than HSE06's, which may itself be too wide."], "values": {"infrared_active_lines": 63, "strongest_line_cm-1": 979, "its_intensity_km_per_mol": 2212, "total_intensity_km_per_mol": 18581, "highest_polar_longitudinal_frequency_cm-1": 1269, "lines": [{"frequency_cm-1": 40, "symmetry": "Au (∥ b)", "relative_intensity": 0, "raman_active": false, "kinetic_energy": "O 55%, P 30%", "motion": "shifts P₂O₇ groups"}, {"frequency_cm-1": 43, "symmetry": "Ag", "relative_intensity": null, "raman_active": true, "kinetic_energy": "Pb 93%"}, {"frequency_cm-1": 46, "symmetry": "Ag", "relative_intensity": null, "raman_active": true, "kinetic_energy": "Pb 85%"}, {"frequency_cm-1": 53, "symmetry": "Bu (⊥ b)", "relative_intensity": 2, "raman_active": false, "kinetic_energy": "Pb 67%, O 15%"}, {"frequency_cm-1": 64, "symmetry": "Bu (⊥ b)", "relative_intensity": 3, "raman_active": false, "kinetic_energy": "Pb 68%"}, {"frequency_cm-1": 65, "symmetry": "Bg", "relative_intensity": null, "raman_active": true, "kinetic_energy": "Pb 72%, O 21%"}, {"frequency_cm-1": 70, "symmetry": "Ag", "relative_intensity": null, "raman_active": true, "kinetic_energy": "Pd 41%, O 33%"}, {"frequency_cm-1": 71, "symmetry": "Au (∥ b)", "relative_intensity": 2, "raman_active": false, "kinetic_energy": "Pb 36%, O 35%, P 17%"}, {"frequency_cm-1": 80, "symmetry": "Bg", "relative_intensity": null, "raman_active": true, "kinetic_energy": "O 68%, P 18%"}, {"frequency_cm-1": 86, "symmetry": "Au (∥ b)", "relative_intensity": 2, "raman_active": false, "kinetic_energy": "O 51%, Pb 22%, P 19%"}, {"frequency_cm-1": 101, "symmetry": "Au (∥ b)", "relative_intensity": 0, "raman_active": false, "kinetic_energy": "O 77%", "motion": "turns P₂O₇ groups"}, {"frequency_cm-1": 107, "symmetry": "Bg", "relative_intensity": null, "raman_active": true, "kinetic_energy": "O 45%, Pd 38%"}, {"frequency_cm-1": 109, "symmetry": "Ag", "relative_intensity": null, "raman_active": true, "kinetic_energy": "Pd 63%, O 25%"}, {"frequency_cm-1": 118, "symmetry": "Bu (⊥ b)", "relative_intensity": 1, "raman_active": false, "kinetic_energy": "Pd 41%, O 37%, P 16%"}, {"frequency_cm-1": 121, "symmetry": "Bu (⊥ b)", "relative_intensity": 0, "raman_active": false, "kinetic_energy": "O 55%, Pd 31%"}, {"frequency_cm-1": 127, "symmetry": "Bg", "relative_intensity": null, "raman_active": true, "kinetic_energy": "O 72%, P 20%"}, {"frequency_cm-1": 134, "symmetry": "Ag", "relative_intensity": null, "raman_active": true, "kinetic_energy": "O 72%, P 17%"}, {"frequency_cm-1": 152, "symmetry": "Bu (⊥ b)", "relative_intensity": 0, "raman_active": false, "kinetic_energy": "O 53%, P 29%", "motion": "shifts P₂O₇ groups"}, {"frequency_cm-1": 159, "symmetry": "Au (∥ b)", "relative_intensity": 0, "raman_active": false, "kinetic_energy": "O 86%", "motion": "bends P₂O₇ groups"}, {"frequency_cm-1": 165, "symmetry": "Bg", "relative_intensity": null, "raman_active": true, "kinetic_energy": "O 81%"}, {"frequency_cm-1": 168, "symmetry": "Ag", "relative_intensity": null, "raman_active": true, "kinetic_energy": "O 71%, Pd 16%"}, {"frequency_cm-1": 176, "symmetry": "Ag", "relative_intensity": null, "raman_active": true, "kinetic_energy": "O 75%, P 24%"}, {"frequency_cm-1": 180, "symmetry": "Bg", "relative_intensity": null, "raman_active": true, "kinetic_energy": "O 65%, P 21%"}, {"frequency_cm-1": 181, "symmetry": "Bu (⊥ b)", "relative_intensity": 0, "raman_active": false, "kinetic_energy": "O 69%, Pd 19%"}, {"frequency_cm-1": 190, "symmetry": "Au (∥ b)", "relative_intensity": 4, "raman_active": false, "kinetic_energy": "O 46%, Pd 34%"}, {"frequency_cm-1": 219, "symmetry": "Bg", "relative_intensity": null, "raman_active": true, "kinetic_energy": "O 84%"}, {"frequency_cm-1": 226, "symmetry": "Ag", "relative_intensity": null, "raman_active": true, "kinetic_energy": "O 73%, P 15%"}, {"frequency_cm-1": 249, "symmetry": "Ag", "relative_intensity": null, "raman_active": true, "kinetic_energy": "O 78%"}, {"frequency_cm-1": 252, "symmetry": "Bu (⊥ b)", "relative_intensity": 0, "raman_active": false, "kinetic_energy": "O 66%, Pd 26%"}, {"frequency_cm-1": 257, "symmetry": "Bu (⊥ b)", "relative_intensity": 5, "raman_active": false, "kinetic_energy": "O 91%", "motion": "turns P₂O₇ groups"}, {"frequency_cm-1": 262, "symmetry": "Ag", "relative_intensity": null, "raman_active": true, "kinetic_energy": "O 87%", "motion": "bends P₂O₇ groups"}, {"frequency_cm-1": 267, "symmetry": "Au (∥ b)", "relative_intensity": 0, "raman_active": false, "kinetic_energy": "O 84%", "motion": "bends P₂O₇ groups"}, {"frequency_cm-1": 273, "symmetry": "Bg", "relative_intensity": null, "raman_active": true, "kinetic_energy": "O 74%, P 25%", "motion": "bends P₂O₇ groups"}, {"frequency_cm-1": 286, "symmetry": "Au (∥ b)", "relative_intensity": 1, "raman_active": false, "kinetic_energy": "O 82%"}, {"frequency_cm-1": 288, "symmetry": "Bg", "relative_intensity": null, "raman_active": true, "kinetic_energy": "O 84%", "motion": "bends P₂O₇ groups"}, {"frequency_cm-1": 294, "symmetry": "Bu (⊥ b)", "relative_intensity": 3, "raman_active": false, "kinetic_energy": "O 78%", "motion": "bends P₂O₇ groups"}, {"frequency_cm-1": 309, "symmetry": "Ag", "relative_intensity": null, "raman_active": true, "kinetic_energy": "O 66%, P 20%", "motion": "bends P₂O₇ groups"}, {"frequency_cm-1": 310, "symmetry": "Au (∥ b)", "relative_intensity": 0, "raman_active": false, "kinetic_energy": "O 87%"}, {"frequency_cm-1": 312, "symmetry": "Bg", "relative_intensity": null, "raman_active": true, "kinetic_energy": "O 92%"}, {"frequency_cm-1": 318, "symmetry": "Ag", "relative_intensity": null, "raman_active": true, "kinetic_energy": "O 71%, P 20%"}, {"frequency_cm-1": 322, "symmetry": "Bu (⊥ b)", "relative_intensity": 0, "raman_active": false, "kinetic_energy": "O 78%, P 16%", "motion": "bends P₂O₇ groups"}, {"frequency_cm-1": 335, "symmetry": "Au (∥ b)", "relative_intensity": 0, "raman_active": false, "kinetic_energy": "O 85%", "motion": "bends P₂O₇ groups"}, {"frequency_cm-1": 343, "symmetry": "Bu (⊥ b)", "relative_intensity": 2, "raman_active": false, "kinetic_energy": "O 77%"}, {"frequency_cm-1": 349, "symmetry": "Ag", "relative_intensity": null, "raman_active": true, "kinetic_energy": "O 86%", "motion": "bends P₂O₇ groups"}, {"frequency_cm-1": 353, "symmetry": "Au (∥ b)", "relative_intensity": 6, "raman_active": false, "kinetic_energy": "O 74%, P 15%"}, {"frequency_cm-1": 356, "symmetry": "Bu (⊥ b)", "relative_intensity": 3, "raman_active": false, "kinetic_energy": "O 75%", "motion": "bends P₂O₇ groups"}, {"frequency_cm-1": 357, "symmetry": "Bg", "relative_intensity": null, "raman_active": true, "kinetic_energy": "O 70%, P 19%"}, {"frequency_cm-1": 394, "symmetry": "Bg", "relative_intensity": null, "raman_active": true, "kinetic_energy": "O 74%, P 21%", "motion": "bends P₂O₇ groups"}, {"frequency_cm-1": 398, "symmetry": "Au (∥ b)", "relative_intensity": 1, "raman_active": false, "kinetic_energy": "O 64%, Si 21%", "motion": "bends P₂O₇ groups"}, {"frequency_cm-1": 400, "symmetry": "Ag", "relative_intensity": null, "raman_active": true, "kinetic_energy": "O 78%, P 21%", "motion": "bends P₂O₇ groups"}, {"frequency_cm-1": 401, "symmetry": "Bu (⊥ b)", "relative_intensity": 13, "raman_active": false, "kinetic_energy": "O 70%, Si 18%", "motion": "bends P₂O₇ groups"}, {"frequency_cm-1": 407, "symmetry": "Au (∥ b)", "relative_intensity": 14, "raman_active": false, "kinetic_energy": "O 57%, Si 30%", "motion": "bends P₂O₇ groups"}, {"frequency_cm-1": 412, "symmetry": "Bu (⊥ b)", "relative_intensity": 3, "raman_active": false, "kinetic_energy": "O 88%", "motion": "bends P₂O₇ groups"}, {"frequency_cm-1": 422, "symmetry": "Au (∥ b)", "relative_intensity": 3, "raman_active": false, "kinetic_energy": "O 75%", "motion": "bends P₂O₇ groups"}, {"frequency_cm-1": 431, "symmetry": "Bu (⊥ b)", "relative_intensity": 11, "raman_active": false, "kinetic_energy": "O 64%, Si 21%", "motion": "bends P₂O₇ groups"}, {"frequency_cm-1": 435, "symmetry": "Au (∥ b)", "relative_intensity": 2, "raman_active": false, "kinetic_energy": "O 74%", "motion": "bends P₂O₇ groups"}, {"frequency_cm-1": 438, "symmetry": "Bg", "relative_intensity": null, "raman_active": true, "kinetic_energy": "O 82%, P 17%", "motion": "bends P₂O₇ groups"}, {"frequency_cm-1": 443, "symmetry": "Ag", "relative_intensity": null, "raman_active": true, "kinetic_energy": "O 90%", "motion": "bends P₂O₇ groups"}, {"frequency_cm-1": 446, "symmetry": "Bu (⊥ b)", "relative_intensity": 13, "raman_active": false, "kinetic_energy": "O 69%, Si 21%", "motion": "bends P₂O₇ groups"}, {"frequency_cm-1": 447, "symmetry": "Bg", "relative_intensity": null, "raman_active": true, "kinetic_energy": "O 91%", "motion": "bends P₂O₇ groups"}, {"frequency_cm-1": 448, "symmetry": "Ag", "relative_intensity": null, "raman_active": true, "kinetic_energy": "O 85%", "motion": "bends P₂O₇ groups"}, {"frequency_cm-1": 470, "symmetry": "Au (∥ b)", "relative_intensity": 0, "raman_active": false, "kinetic_energy": "O 66%, Si 25%", "motion": "bends P₂O₇ groups"}, {"frequency_cm-1": 471, "symmetry": "Bu (⊥ b)", "relative_intensity": 31, "raman_active": false, "kinetic_energy": "O 64%, Si 26%", "motion": "bends P₂O₇ groups"}, {"frequency_cm-1": 475, "symmetry": "Bg", "relative_intensity": null, "raman_active": true, "kinetic_energy": "O 81%, P 18%", "motion": "bends P₂O₇ groups"}, {"frequency_cm-1": 479, "symmetry": "Ag", "relative_intensity": null, "raman_active": true, "kinetic_energy": "O 85%", "motion": "bends P₂O₇ groups"}, {"frequency_cm-1": 500, "symmetry": "Bg", "relative_intensity": null, "raman_active": true, "kinetic_energy": "O 72%, P 28%", "motion": "bends P₂O₇ groups"}, {"frequency_cm-1": 504, "symmetry": "Au (∥ b)", "relative_intensity": 9, "raman_active": false, "kinetic_energy": "O 63%, P 30%", "motion": "bends P₂O₇ groups"}, {"frequency_cm-1": 505, "symmetry": "Ag", "relative_intensity": null, "raman_active": true, "kinetic_energy": "O 70%, P 29%", "motion": "bends P₂O₇ groups"}, {"frequency_cm-1": 508, "symmetry": "Bu (⊥ b)", "relative_intensity": 21, "raman_active": false, "kinetic_energy": "O 85%", "motion": "bends P₂O₇ groups"}, {"frequency_cm-1": 510, "symmetry": "Ag", "relative_intensity": null, "raman_active": true, "kinetic_energy": "O 93%", "motion": "bends P₂O₇ groups"}, {"frequency_cm-1": 516, "symmetry": "Bu (⊥ b)", "relative_intensity": 49, "raman_active": false, "kinetic_energy": "O 72%, P 23%", "motion": "bends P₂O₇ groups"}, {"frequency_cm-1": 528, "symmetry": "Au (∥ b)", "relative_intensity": 7, "raman_active": false, "kinetic_energy": "O 88%", "motion": "bends P₂O₇ groups"}, {"frequency_cm-1": 530, "symmetry": "Bg", "relative_intensity": null, "raman_active": true, "kinetic_energy": "O 87%", "motion": "bends P₂O₇ groups"}, {"frequency_cm-1": 556, "symmetry": "Au (∥ b)", "relative_intensity": 21, "raman_active": false, "kinetic_energy": "O 64%, P 18%, Si 16%", "motion": "bends P₂O₇ groups"}, {"frequency_cm-1": 557, "symmetry": "Bg", "relative_intensity": null, "raman_active": true, "kinetic_energy": "O 80%, P 20%", "motion": "bends P₂O₇ groups"}, {"frequency_cm-1": 558, "symmetry": "Ag", "relative_intensity": null, "raman_active": true, "kinetic_energy": "O 78%, P 22%", "motion": "bends P₂O₇ groups"}, {"frequency_cm-1": 575, "symmetry": "Bg", "relative_intensity": null, "raman_active": true, "kinetic_energy": "O 73%, P 26%", "motion": "bends P₂O₇ groups"}, {"frequency_cm-1": 576, "symmetry": "Bu (⊥ b)", "relative_intensity": 9, "raman_active": false, "kinetic_energy": "O 67%, P 26%", "motion": "bends P₂O₇ groups"}, {"frequency_cm-1": 578, "symmetry": "Ag", "relative_intensity": null, "raman_active": true, "kinetic_energy": "O 73%, P 26%", "motion": "bends P₂O₇ groups"}, {"frequency_cm-1": 598, "symmetry": "Bg", "relative_intensity": null, "raman_active": true, "kinetic_energy": "O 79%, P 21%", "motion": "bends P₂O₇ groups"}, {"frequency_cm-1": 600, "symmetry": "Au (∥ b)", "relative_intensity": 11, "raman_active": false, "kinetic_energy": "O 64%, Si 19%, P 17%", "motion": "bends P₂O₇ groups"}, {"frequency_cm-1": 610, "symmetry": "Au (∥ b)", "relative_intensity": 1, "raman_active": false, "kinetic_energy": "Si 45%, O 43%", "motion": "stretches Si–O"}, {"frequency_cm-1": 614, "symmetry": "Ag", "relative_intensity": null, "raman_active": true, "kinetic_energy": "O 74%, P 23%", "motion": "bends P₂O₇ groups"}, {"frequency_cm-1": 618, "symmetry": "Bu (⊥ b)", "relative_intensity": 20, "raman_active": false, "kinetic_energy": "O 45%, Si 42%", "motion": "stretches Si–O"}, {"frequency_cm-1": 625, "symmetry": "Bu (⊥ b)", "relative_intensity": 7, "raman_active": false, "kinetic_energy": "O 49%, Si 36%"}, {"frequency_cm-1": 641, "symmetry": "Au (∥ b)", "relative_intensity": 5, "raman_active": false, "kinetic_energy": "O 64%, Si 20%, P 15%", "motion": "bends P₂O₇ groups"}, {"frequency_cm-1": 656, "symmetry": "Bg", "relative_intensity": null, "raman_active": true, "kinetic_energy": "O 71%, P 29%", "motion": "bends P₂O₇ groups"}, {"frequency_cm-1": 659, "symmetry": "Bu (⊥ b)", "relative_intensity": 2, "raman_active": false, "kinetic_energy": "O 66%, Si 16%", "motion": "bends P₂O₇ groups"}, {"frequency_cm-1": 670, "symmetry": "Ag", "relative_intensity": null, "raman_active": true, "kinetic_energy": "O 72%, P 25%", "motion": "bends P₂O₇ groups"}, {"frequency_cm-1": 713, "symmetry": "Au (∥ b)", "relative_intensity": 3, "raman_active": false, "kinetic_energy": "O 41%, Si 30%, P 29%", "motion": "bends P₂O₇ groups"}, {"frequency_cm-1": 718, "symmetry": "Bu (⊥ b)", "relative_intensity": 9, "raman_active": false, "kinetic_energy": "O 42%, P 32%, Si 26%", "motion": "bends P₂O₇ groups"}, {"frequency_cm-1": 765, "symmetry": "Au (∥ b)", "relative_intensity": 29, "raman_active": false, "kinetic_energy": "P 51%, O 40%", "motion": "stretches P–O symmetrically"}, {"frequency_cm-1": 769, "symmetry": "Bg", "relative_intensity": null, "raman_active": true, "kinetic_energy": "O 54%, P 46%", "motion": "stretches P–O symmetrically"}, {"frequency_cm-1": 771, "symmetry": "Ag", "relative_intensity": null, "raman_active": true, "kinetic_energy": "O 54%, P 46%", "motion": "stretches P–O symmetrically"}, {"frequency_cm-1": 789, "symmetry": "Bu (⊥ b)", "relative_intensity": 5, "raman_active": false, "kinetic_energy": "O 44%, P 39%, Si 17%", "motion": "stretches P–O symmetrically"}, {"frequency_cm-1": 949, "symmetry": "Au (∥ b)", "relative_intensity": 29, "raman_active": false, "kinetic_energy": "O 79%, P 21%", "motion": "stretches P–O"}, {"frequency_cm-1": 951, "symmetry": "Bg", "relative_intensity": null, "raman_active": true, "kinetic_energy": "O 78%, P 22%", "motion": "stretches P–O"}, {"frequency_cm-1": 960, "symmetry": "Ag", "relative_intensity": null, "raman_active": true, "kinetic_energy": "O 77%, P 23%", "motion": "stretches P–O"}, {"frequency_cm-1": 979, "symmetry": "Bu (⊥ b)", "relative_intensity": 100, "raman_active": false, "kinetic_energy": "O 77%, P 22%", "motion": "stretches P–O"}, {"frequency_cm-1": 1022, "symmetry": "Bg", "relative_intensity": null, "raman_active": true, "kinetic_energy": "O 92%", "motion": "stretches P–O"}, {"frequency_cm-1": 1024, "symmetry": "Ag", "relative_intensity": null, "raman_active": true, "kinetic_energy": "O 91%", "motion": "stretches P–O"}, {"frequency_cm-1": 1030, "symmetry": "Au (∥ b)", "relative_intensity": 6, "raman_active": false, "kinetic_energy": "O 88%", "motion": "stretches P–O"}, {"frequency_cm-1": 1031, "symmetry": "Bu (⊥ b)", "relative_intensity": 60, "raman_active": false, "kinetic_energy": "O 79%, P 20%", "motion": "stretches P–O"}, {"frequency_cm-1": 1035, "symmetry": "Ag", "relative_intensity": null, "raman_active": true, "kinetic_energy": "O 64%, P 36%", "motion": "stretches P–O antisymmetrically"}, {"frequency_cm-1": 1036, "symmetry": "Bu (⊥ b)", "relative_intensity": 56, "raman_active": false, "kinetic_energy": "O 74%, P 26%", "motion": "stretches P–O"}, {"frequency_cm-1": 1054, "symmetry": "Bg", "relative_intensity": null, "raman_active": true, "kinetic_energy": "O 62%, P 38%", "motion": "stretches P–O antisymmetrically"}, {"frequency_cm-1": 1056, "symmetry": "Au (∥ b)", "relative_intensity": 4, "raman_active": false, "kinetic_energy": "O 62%, P 38%", "motion": "stretches P–O antisymmetrically"}, {"frequency_cm-1": 1063, "symmetry": "Bg", "relative_intensity": null, "raman_active": true, "kinetic_energy": "O 64%, P 36%", "motion": "stretches P–O antisymmetrically"}, {"frequency_cm-1": 1066, "symmetry": "Ag", "relative_intensity": null, "raman_active": true, "kinetic_energy": "O 64%, P 36%", "motion": "stretches P–O antisymmetrically"}, {"frequency_cm-1": 1081, "symmetry": "Au (∥ b)", "relative_intensity": 18, "raman_active": false, "kinetic_energy": "O 82%, P 16%", "motion": "stretches P–O"}, {"frequency_cm-1": 1087, "symmetry": "Bu (⊥ b)", "relative_intensity": 24, "raman_active": false, "kinetic_energy": "O 80%, P 19%", "motion": "stretches P–O"}, {"frequency_cm-1": 1104, "symmetry": "Bg", "relative_intensity": null, "raman_active": true, "kinetic_energy": "O 71%, P 29%", "motion": "stretches P–O antisymmetrically"}, {"frequency_cm-1": 1105, "symmetry": "Au (∥ b)", "relative_intensity": 49, "raman_active": false, "kinetic_energy": "O 62%, P 37%", "motion": "stretches P–O antisymmetrically"}, {"frequency_cm-1": 1110, "symmetry": "Ag", "relative_intensity": null, "raman_active": true, "kinetic_energy": "O 78%, P 22%", "motion": "stretches P–O"}, {"frequency_cm-1": 1117, "symmetry": "Bg", "relative_intensity": null, "raman_active": true, "kinetic_energy": "O 73%, P 27%", "motion": "stretches P–O"}, {"frequency_cm-1": 1122, "symmetry": "Au (∥ b)", "relative_intensity": 13, "raman_active": false, "kinetic_energy": "O 65%, P 35%", "motion": "stretches P–O"}, {"frequency_cm-1": 1123, "symmetry": "Bu (⊥ b)", "relative_intensity": 37, "raman_active": false, "kinetic_energy": "O 70%, P 29%", "motion": "stretches P–O"}, {"frequency_cm-1": 1130, "symmetry": "Ag", "relative_intensity": null, "raman_active": true, "kinetic_energy": "O 66%, P 34%", "motion": "stretches P–O"}, {"frequency_cm-1": 1143, "symmetry": "Bu (⊥ b)", "relative_intensity": 29, "raman_active": false, "kinetic_energy": "O 62%, P 38%", "motion": "stretches P–O antisymmetrically"}, {"frequency_cm-1": 1179, "symmetry": "Au (∥ b)", "relative_intensity": 77, "raman_active": false, "kinetic_energy": "O 65%, P 34%", "motion": "stretches P–O antisymmetrically"}, {"frequency_cm-1": 1261, "symmetry": "Bg", "relative_intensity": null, "raman_active": true, "kinetic_energy": "O 62%, P 38%", "motion": "stretches P–O antisymmetrically"}, {"frequency_cm-1": 1263, "symmetry": "Ag", "relative_intensity": null, "raman_active": true, "kinetic_energy": "O 62%, P 38%", "motion": "stretches P–O antisymmetrically"}, {"frequency_cm-1": 1265, "symmetry": "Bu (⊥ b)", "relative_intensity": 3, "raman_active": false, "kinetic_energy": "O 59%, P 40%", "motion": "stretches P–O antisymmetrically"}]}, "structure": {"cell": {"a": 4.613, "b": 17.258, "c": 6.457, "beta": 102.1}, "sites": [["Pb", "2e", 0.1152, 0.25, 0.8623], ["Pd", "2e", 0.6236, 0.25, 0.3571], ["Si", "2a", 0, 0, 0], ["P", "4f", 0.1203, 0.1232, 0.3518], ["P", "4f", 0.432, 0.0861, 0.7774], ["O", "4f", 0.0655, 0.5683, 0.8059], ["O", "4f", 0.0677, 0.6702, 0.5247], ["O", "4f", 0.1578, 0.074, 0.872], ["O", "4f", 0.314, 0.1716, 0.236], ["O", "4f", 0.3271, 0.0718, 0.5268], ["O", "4f", 0.3442, 0.522, 0.159], ["O", "4f", 0.4652, 0.6685, 0.1859]], "relaxed_in": "r²SCAN", "starting_structure": "a calculated one from the Materials Project"}, "ground_state": {"method": "r²SCAN", "program": "dft", "energy_above_hull_meV_per_atom": 0, "magnetic_order": "none"}, "notes_on_the_results": {"notes": ["The Born charges, as means over directions and each element's atoms, are 3.20 for Pb, 1.66 for Pd, 4.75 for Si, 3.86 for P and −1.79 for O. A line's dipole needn't follow from the mean Born charges, since their principal values run from 0.38 to 2.71 for Pd and from −3.23 to −0.83 for O."]}, "run_times": {"this_property": ["r²SCAN DFPT Γ-point phonons, permittivity and Born charges with their ground state (42 atoms, 30 k-points, further k-points of its own for the field's response): 1.9 min on 16 vCPUs (AMD EPYC)."]}}